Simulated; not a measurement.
{"formula": "C2H4K2N2O5", "space_group": "P2_1/c", "property": "Bader charges", "method": {"name": "r²SCAN+rVV10, with Bader's analysis of the density", "program": "our DFT code", "known_error": "In our tests on over 100 crystals, our DFT code's and VASP's mean charges of an element differed by 0.01 e in the median, and by about 0.3 e at most, in perchlorates, where our DFT code's match a calculation with all the electrons."}, "notes": ["Sites are numbered by element in the order of the structure's list, and are given only where an element's atoms differ by 0.05 e or more.", "A Bader charge is not an oxidation state: in a salt it's usually smaller, and in an alloy it also counts how the atoms share the space.", "Our own script averages the atoms' charges, and gives any maximum of the density on a bond between two like atoms of a non-metal or metalloid to those atoms.", "The remaining notes are on the crystal's structure and ground state.", "The gap in r²SCAN+rVV10 is typically 20 to 30% too narrow, by our tests."], "values": {"mean_charges_e": {"K": 0.88, "C": 1.04, "O": -1.06, "N": 0.02, "H": 0.36}, "charges_of_unlike_sites_e": {"C1": 1.77, "C2": 0.3, "O1": -1.3, "O2": -0.71, "O3": -1.29, "O4": -0.71, "O5": -1.28, "N1": 0.14, "N2": -0.11, "H1": 0.08, "H2": 0.61, "H3": 0.11, "H4": 0.63}, "mean_basin_volumes_Å3": {"K": 19.0, "C": 6.4, "O": 16.9, "N": 9.8, "H": 3.9}}, "structure": {"cell": {"a": 7.73, "b": 13.367, "c": 7.045, "beta": 109.96}, "sites": [["K", "4e", 0.1192, 0.0286, 0.3225], ["K", "4e", 0.1868, 0.7376, 0.22], ["C", "4e", 0.1841, 0.1896, 0.7397], ["C", "4e", 0.3493, 0.1236, 0.8556], ["O", "4e", 0.0381, 0.1482, 0.6319], ["O", "4e", 0.1916, 0.595, 0.5137], ["O", "4e", 0.2086, 0.2176, 0.2639], ["O", "4e", 0.2665, 0.5366, 0.2054], ["O", "4e", 0.4444, 0.6596, 0.0305], ["N", "4e", 0.2594, 0.5067, 0.5222], ["N", "4e", 0.2959, 0.0199, 0.8635], ["H", "4e", 0.4089, 0.1508, 1.0101], ["H", "4e", 0.4176, 0.6055, 0.1094], ["H", "4e", 0.4524, 0.1261, 0.7814], ["H", "4e", 0.4279, 0.1806, 0.3941]], "relaxed_in": "r²SCAN+rVV10", "starting_structure": "a measured one from the Crystallography Open Database"}, "ground_state": {"method": "r²SCAN+rVV10", "program": "our DFT code", "energy_above_hull_meV_per_atom": 331, "magnetic_order": "none"}, "run_times": {"this_property": ["Our DFT code, r²SCAN+rVV10 single point with Bader charges (60 atoms, 60 k-points): 37 s on 16 vCPUs (AMD EPYC)."]}}